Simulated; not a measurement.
{"formula": "RbAgRuBr6", "space_group": "C2", "property": "magnetic ground state among collinear orders", "method": {"name": "r²SCAN+rVV10", "program": "dft", "known_error": "On insulators without a U in our tests, it told rightly whether a magnet has a net moment or is an antiferromagnet in 124 of 135, missed measured ordered moments by 0.4 μB on average, and gave an order to 9 of 22 that really have none. Its competing phases and elements may have used any of our builds. Put on one zero, their energies agreed within 0.13 meV per atom in nine of ten, but about one magnetic run in fifty ended in another state."}, "notes": ["The moments are spins alone, and a site's is that within a sphere whose radius is about 0.4 of its atom's shortest bond. That holds only a third to three quarters of a 4d or 5d ion's spin.", "A label such as Br1 counts that element's sites, in the structure's order.", "Without a U, the gap in r²SCAN+rVV10 of a compound with moments on an open d shell can be several times too narrow."], "caution": "Some of these results are doubtful; see the notes after them.", "values": {"magnetic_order": "antiferromagnetic", "kind_of_order_is_decided_in_this_method": true, "net_moment_μB_per_formula_unit": 0.0, "site_moments_μB": {"Ru": [1.28, -1.28], "Br1": [0.04, -0.04]}, "list_of_orders": [{"order": "the ground state's order (spins opposed in 2/3 of the Ru–Ru pairs at 6.97 Å and all at 7.21 Å)", "energy_meV_per_magnetic_atom": -1.5}, {"order": "spins opposed in none of the Ru–Ru pairs at 6.97 Å and all at 7.21 Å", "energy_meV_per_magnetic_atom": -0.4}, {"order": "parallel spins", "energy_meV_per_magnetic_atom": 0}, {"order": "spins opposed in 2/3 of the Ru–Ru pairs at 6.97 Å and none at 7.21 Å", "energy_meV_per_magnetic_atom": 0.4}]}, "structure": {"cell": {"a": 7.191, "b": 11.698, "c": 7.161, "beta": 91.46}, "sites": [["Rb", "2a", 0, 0, 0], ["Ag", "2b", 0, 0.6842, 0.5], ["Ru", "2b", 0, 0.3323, 0.5], ["Br", "4c", 0.1472, 0.485, 0.6905], ["Br", "4c", 0.1713, 0.1866, 0.6916], ["Br", "4c", 0.2385, 0.821, 0.7245]], "relaxed_in": "r²SCAN+rVV10", "starting_structure": "a calculated one from the Alexandria database"}, "ground_state": {"method": "r²SCAN+rVV10", "program": "dft", "energy_above_hull_meV_per_atom": 81}, "notes_on_the_results": {"notes": ["By their coarse meshes of k-points, the list's energies can be several meV off.", "The crystal's relaxation began in space group P312 with 9 atoms in the primitive cell, and didn't keep that symmetry.", "Spins are opposed in all of the Ru–Ru pairs at 6.87 Å and in all at 7.16 Å. With its spins parallel, the net moment is 2.00 μB per formula unit, which counts the spin outside the spheres too.", "This is the lowest state found from six collinear starts. The list's distances and energies, per Ru, are from rougher runs with fewer k-points, on the structure to which parallel spins first relaxed. With the two compared states relaxed and with the full k-points, this state lies 4.9 meV per Ru below parallel spins. The list leaves out further states, from +7.2 up.", "Parallel spins gain 8.7 meV per Ru by a distortion that changes the crystal's symmetry, to which an opposed order led, and the comparison allows for that.", "The ground state leaves out spin–orbit coupling, which is strong on Ru, and can change or remove the moments, and with them the order and any gap."]}}